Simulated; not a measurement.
{"formula": "Rb4AgU3S8", "space_group": "R-3m", "property": "relaxed structure and formation energy", "method": {"name": "r²SCAN+rVV10", "program": "dft", "known_error": "On compounds of Pa to Cm in our tests, with or without rVV10, it missed over 50 measured formation enthalpies by 0.07 to 0.08 eV per atom and 147 volumes by 2.2% on average. Its competing phases and elements may have used any of our builds. Put on one zero, their energies agreed within 0.13 meV per atom in nine of ten, but about one magnetic run in fifty ended in another state."}, "notes": ["A learned potential took the relaxation's first steps, and DFT finished it. No distortion of lower symmetry was looked for, except any that an order of spins or orbitals brings, so the crystal may be unstable against one.", "The values with spin–orbit coupling rest on a further run, with no atom moved and the spins started along c. All the others leave it out. With Pa to Cm we haven't tested the coupling's effect on the formation energy against measurement, and it can differ much between functionals and between programs.", "The hull is built from a list of measured and predicted phases of these elements, in the same method. Most of those were relaxed by a learned potential and then loosely by DFT, which in a few left the potential's cell as it was.", "In our tests the cohesive energies of 22 transition metals missed by 0.4 eV per atom on average, and a compound carries its elements' errors in proportion.", "In our tests the cohesive energies of Th to Cm missed by up to 1 eV per atom.", "The states at the Fermi level are averaged over about 0.1 eV.", "A label such as Rb1 counts that element's sites, in the structure's order.", "The formation energy is relative to bcc Rb, fcc Ag, α-U and orthorhombic S₈.", "Our list of phases has no other structure of this formula, so none was compared.", "A partly filled 5f shell has several states in r²SCAN, and a calculation can end in one that is up to 0.1 eV per atom above the lowest, with another gap and another ranking of the magnetic orders.", "The moments on uranium are the spins alone, without the orbital moment, which opposes the spin and is usually as large or larger. The real moments on uranium, and their order, may be quite different, or they may vanish.", "Uranium has no stable isotope, so this crystal is radioactive.", "r²SCAN puts the filled 5f levels of uranium too high and the empty ones too low, which can close a gap, and then makes its magnetic order unreliable.", "r²SCAN+rVV10 can give a metal moments that are too large, or that the real one lacks, and can choose the wrong order."], "caution": "Some of these results are doubtful; see the notes after them.", "structure": {"cell": {"a": 8.174, "c": 22.769}, "sites": [["Rb", "3a", 0, 0, 0], ["Rb", "9e", 0.5, 0, 0], ["Ag", "3b", 0, 0, 0.5], ["U", "9d", 0.5, 0, 0.5], ["S", "6c", 0, 0, 0.2318], ["S", "18h", 0.1597, 0.8403, 0.102]], "relaxed_in": "r²SCAN+rVV10", "before_relaxation": {"source": "a calculated one from the Alexandria database", "space_group": "R-3m", "cell": {"a": 8.181, "c": 23.051}, "sites": [["Rb", "3a", 0, 0, 0], ["Rb", "9e", 0.5, 0, 0], ["Ag", "3b", 0, 0, 0.5], ["U", "9d", 0.5, 0, 0.5], ["S", "6c", 0, 0, 0.231], ["S", "18h", 0.1586, 0.8414, 0.1028]]}}, "values": {"formation_energy_eV_per_atom": -1.58, "energy_above_hull_meV_per_atom": 43, "cohesive_energy_eV_per_atom": 4.65, "band_gap_eV": 0.0, "states_at_fermi_level_per_eV_per_atom": 0.25, "unenhanced_sommerfeld_coefficient_mJ_per_K2_per_mol_of_atoms": 0.58, "density_g_per_cm3": 5.37, "volume_Å3_per_atom": 27.44, "magnetic_order": "ferromagnetic", "kind_of_order_is_decided_in_this_method": false, "net_moment_μB_per_formula_unit": 7.0, "formation_energy_with_spin_orbit_eV_per_atom": -1.576, "band_gap_with_spin_orbit_eV": 0.0, "states_at_fermi_level_with_spin_orbit_per_eV_per_atom": 0.27, "dimensions_of_bonding": 3, "is_polar": false, "nearest_neighbours_Å": {"U–S": 2.74, "Ag–S": 2.87, "Rb–S": 3.24}, "neighbours": {"Rb1": "6 S at 3.24 Å", "Rb2": "6 S (2 at 3.30 and 4 at 3.35 Å) [RbS₆ octahedron, angles 76 to 104°]", "Ag": "6 S at 2.87 Å [AgS₆ octahedron, angles 84 to 96°]", "U": "6 S (4 at 2.74 and 2 at 2.79 Å) [US₆ octahedron, angles 85 to 95°]", "S1": "3 U at 2.79 Å and 3 Rb at 3.30 Å", "S2": "2 U at 2.74 Å, 1 Ag at 2.87 Å and 3 Rb (1 at 3.24 and 2 at 3.35 Å)"}, "lowest_mixture_of_other_formulas": [{"formula": "Rb2U2S5", "space_group": "Cmce", "share_of_atoms": 0.562, "formation_energy_eV_per_atom": -1.749, "structure_is_from": "Alexandria"}, {"formula": "Rb2US3", "space_group": "C2/m", "share_of_atoms": 0.375, "formation_energy_eV_per_atom": -1.705, "structure_is_by_analogy": true}, {"formula": "Ag", "share_of_atoms": 0.062}], "energy_above_that_mixture_meV_per_atom": 43}, "notes_on_the_results": {"notes": ["Through its 6 S, Ag shares edges with 6 U. Through its 6 S, U shares edges with 2 Ag and 4 U. That count leaves out Rb.", "The magnetic order is undecided, since the lowest states are too close to rank with confidence."]}, "run_times": {"relaxation_and_ground_state": ["The learned potential PET-OMat, first guess at the structure, which DFT may not use (16 atoms): 8 s on 4 vCPUs (Intel Xeon).", "r²SCAN+rVV10 single point, 2 runs (16 atoms): 19 s (100 k-points, light settings) and 26 s (25 k-points, spin-polarised) on 4 vCPUs (Intel Xeon).", "r²SCAN+rVV10 single point, 9 runs (spin-polarised): from 12 s (16 atoms, 100 k-points, light settings) to 4.8 min (32 atoms, 64 k-points, light settings) on 16 vCPUs, summing to 10 min.", "r²SCAN+rVV10 relaxation (16 atoms, 108 k-points, spin-polarised, 5 steps): 2.9 min on 16 vCPUs (Intel Xeon).", "r²SCAN+rVV10 single point, 2 runs (64 k-points, spin-polarised, light settings): 4.8 min (32 atoms) and 13 min (64 atoms) on 16 vCPUs (Intel Xeon).", "r²SCAN+rVV10 single point with band energies, 2 runs (16 atoms, 8×8×8 k-mesh, spin-polarised): 51 s (bands at 20 k-points) and 91 s (bands at 65 k-points) on 16 vCPUs (Intel Xeon).", "r²SCAN+rVV10 single point with density of states (16 atoms, 50 k-points, 400-point k-mesh for the density of states, spin-polarised): 27 s on 16 vCPUs (Intel Xeon).", "r²SCAN+rVV10+SOC single point with density of states (16 atoms, 50 k-points, 400-point k-mesh for the density of states): 86 s on 16 vCPUs (Intel Xeon).", "Together these used 9.5 vCPU-hours."]}}